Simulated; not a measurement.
{"formula": "Bi3O3(AsO4)", "space_group": "R3m", "property": "Seebeck coefficient against doping and temperature", "of": {"carriers": "holes"}, "method": {"name": "Boltzmann equation at a constant relaxation time, on r²SCAN's bands with spin–orbit coupling", "program": "The DFT code and BoltzTraP2 26.3.1", "known_error": "In our only tests with gaps over 1 eV in r²SCAN, on three oxides and TiCoSb, whose gaps reach 2.2 eV, it fell short of all 14 measured coefficients, typically by a third."}, "notes": ["BoltzTraP2 interpolated the bands from 337 k-points that symmetry leaves distinct, and misses further points near the edges by about 1 meV.", "Each mass is that of one parabolic band with as many holes and the same conductivity or Seebeck coefficient.", "The values without an axis are for grains of all orientations side by side.", "While one sign of carrier conducts, the coefficient depends on how the relaxation time changes with energy, and not on its length. The second set of values has scattering in proportion to the density of states, which in doped crystals missed measurements by more, nearly always falling short, and sometimes had the wrong sign.", "Doping only moves the Fermi level in the static crystal's bands, which is crude at 10²¹ per cm³. Phonon drag and polarons are left out, and whether the crystal can be so doped or so heated isn't calculated.", "The remaining notes are on the crystal's structure and ground state.", "With spin–orbit coupling a gap in r²SCAN is usually too narrow, so it needn't be nearer the real one than the gap without."], "caution": "Some of these results are doubtful; see the notes after them.", "structure": {"cell": {"a": 7.977, "c": 9.29}, "sites": [["Bi", "9b", 0.1563, 0.8437, 0], ["As", "3a", 0, 0, 0.6456], ["O", "3a", 0, 0, 0.8309], ["O", "9b", 0.2083, 0.7917, 0.7457], ["O", "9b", 0.2177, 0.7823, 0.2473]], "relaxed_in": "r²SCAN", "starting_structure": "a calculated one, made by putting other elements into a structure from the Materials Project or the Crystallography Open Database and relaxing it with the learned potential PET-OMat"}, "values": {"net_doping_per_cm3": [1e+18, 1e+19, 1e+20, 1e+21], "seebeck_coefficient_microvolt_per_K": {"300 K": [730, 532, 333, 139], "600 K": [787, 589, 390, 192], "900 K": [815, 616, 418, 218]}, "seebeck_coefficient_with_scattering_by_density_of_states_microvolt_per_K": {"300 K": [710, 512, 315, 131], "600 K": [779, 581, 383, 187], "900 K": [811, 612, 414, 216]}, "seebeck_coefficient_by_axis_microvolt_per_K": {"a": {"300 K": [724, 526, 328, 133], "600 K": [779, 580, 382, 183], "900 K": [805, 607, 408, 209]}, "c": {"300 K": [743, 545, 347, 152], "600 K": [803, 605, 406, 208], "900 K": [831, 632, 434, 234]}}, "conductivity_over_relaxation_time_1e18_per_ohm_m_s": {"300 K": [0.012, 0.12, 1.2, 12], "600 K": [0.011, 0.11, 1.1, 10], "900 K": [0.0098, 0.098, 0.98, 9.4]}, "conductivity_over_relaxation_time_by_axis_1e18_per_ohm_m_s": {"a": {"300 K": [0.013, 0.13, 1.3, 12], "600 K": [0.011, 0.11, 1.1, 10], "900 K": [0.0092, 0.092, 0.92, 8.7]}, "c": {"300 K": [0.011, 0.11, 1.1, 11], "600 K": [0.011, 0.11, 1.1, 11], "900 K": [0.011, 0.11, 1.1, 11]}}, "fermi_level_below_the_valence_band_top_eV": {"300 K": [-0.16, -0.1, -0.04, 0.04], "600 K": [-0.37, -0.25, -0.13, 0.0], "900 K": [-0.59, -0.41, -0.23, -0.04]}, "conductivity_mass_in_electron_masses": {"300 K": [2.3, 2.3, 2.3, 2.4], "600 K": [2.6, 2.6, 2.6, 2.7], "900 K": [2.9, 2.9, 2.9, 3.0]}, "seebeck_mass_in_electron_masses": {"300 K": [6.2, 6.2, 6.2, 5.5], "600 K": [4.9, 4.9, 4.8, 4.5], "900 K": [4.0, 4.0, 4.0, 3.8]}, "highest_power_factor_over_relaxation_time_1e10_W_per_m_K2_s": {"300 K": 23, "600 K": 39, "900 K": 45}, "doping_at_that_power_factor_per_cm3": {"300 K": 7e+20, "600 K": 1e+21, "900 K": 1e+21}, "seebeck_coefficient_at_that_power_factor_microvolt_per_K": {"300 K": 171, "600 K": 192, "900 K": 218}, "gap_of_these_bands_eV": 2.39}, "ground_state": {"method": "r²SCAN", "program": "dft", "energy_above_hull_meV_per_atom": 57, "magnetic_order": "none"}, "notes_on_the_results": {"notes": ["The bands have a gap of 2.39 eV, against a gap of 2.71 eV without spin–orbit coupling.", "Within 0.3 eV of their top, the valence bands have maxima at the zone-boundary point k = (0.5, 0, 0.5) (3 valleys) and at Γ (one valley, 0.04 eV lower). Here k is in the reciprocal axes of the conventional cell. Valleys with a barrier of under 15 meV between them count as one.", "The highest power factor is sought among the dopings of 10¹⁷ to 10²¹ per cm³ that give the coefficient the carriers' own sign, and leave the Fermi level within 0.5 eV of the gap. At 600 and 900 K it is still rising at one of those limits.", "The remaining notes are on the crystal's structure and ground state.", "Without spin–orbit coupling, a wide gap in r²SCAN of an oxide of Bi is typically within about 10% of the measured edge of absorption."]}, "run_times": {"this_property": ["r²SCAN+SOC single point with band energies, 3 runs (11 atoms, 54 k-points): from 16 s (bands at 35 k-points) to 60 s (bands at 183 k-points) on 16 vCPUs (Intel Xeon), summing to 2.1 min.", "BoltzTraP2, band interpolation and Boltzmann transport (11 atoms, 16 bands, 337 irreducible k-points): 8 s on 4 vCPUs (AMD EPYC).", "BoltzTraP2, band interpolation and search for valleys (11 atoms, 16 bands, 337 irreducible k-points): 4 s on 4 vCPUs (AMD EPYC).", "Together these used 34 vCPU-minutes."]}}